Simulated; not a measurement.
{"formula": "Y2O2S", "space_group": "P-3m1", "property": "point defect", "of": {"defect": "Mg on Y's site"}, "method": {"name": "r²SCAN supercell at one k-point, searched from several starting structures in PBEsol, corrected for its size, and set against HSE06's band edges", "program": "VASP 6.6.1, with our DFT code for the band edges and the permittivity, and pydefect 0.10.1 for the correction", "known_error": "Twenty-four acceptors' levels were 0.26 eV from measured ones on average, and mostly too deep, and localised holes were up to 0.8 eV too deep; formation energies were 0.5 eV off for Schottky and Frenkel pairs, nearly all in halides, and a like calculation of neutral oxygen vacancies was 0.8 eV off."}, "notes": ["Charges from +1 to −1 were calculated, in a supercell of 60 atoms whose images lie 10.1 Å apart. There, at one mean-value k-point, away from Γ, VASP relaxed eight defect structures with PBEsol, and then, with r²SCAN, the best at each charge that the defect held. A relaxation stops, often at its first step in the second functional, once it is predicted to gain under 4 meV more in the first or 8 meV in the second, and that gain is counted. One that runs out of steps may have up to 50 meV left. The size correction (after Kumagai and Oba) uses a static permittivity of 13.1 to 13.6 by axis.", "The remaining notes are on the crystal's structure and ground state.", "The gap in r²SCAN is typically 20 to 30% too narrow, by our tests."], "caution": "Some of these results are doubtful; see the notes after them.", "structure": {"cell": {"a": 3.792, "c": 6.6}, "sites": [["Y", "2d", "1/3", "2/3", 0.2831], ["O", "2d", "1/3", "2/3", 0.6292], ["S", "1a", 0, 0, 0]], "relaxed_in": "r²SCAN", "starting_structure": "a calculated one from the Materials Project"}, "values": {"host_band_gap_eV": 4.14, "stable_charges": [0, -1], "further_charges_may_be_stable": true, "transition_levels": [{"charges": "0/-1", "above_valence_band_eV": 0.51, "below_conduction_band_eV": 3.63}], "formation_energy_with_fermi_level_at_valence_band_top_eV": {"0": 2.27, "-1": 2.78}, "formation_energy_with_fermi_level_in_mid_gap_eV": 0.71, "growth_for_these_energies": {"favours_the_defect": "most", "chemical_potentials_from_elements_at_0_K_eV": {"Mg": -3.36, "Y": -6.2}, "in_equilibrium_with": ["elemental S", "solid MgO from the Materials Project"]}, "unpaired_electrons": {"0": 1, "-1": 0}}, "ground_state": {"method": "r²SCAN", "program": "our DFT code", "energy_above_hull_meV_per_atom": 0, "magnetic_order": "none"}, "notes_on_the_results": {"notes": ["Aligned by the mean electrostatic potential, HSE06's valence-band top lies 0.45 eV below r²SCAN's, and its conduction-band bottom 0.27 eV above r²SCAN's, whose gap is 3.42 eV with the supercell's settings. Unless it is said below, a deep level stays put while those edges move, so its depth changes by that edge's shift.", "At the level (0/−1) the hole is localised on a pair of S that were 3.79 Å apart, though it is at the point of spreading. Its energy is taken from the orbital that it empties, in the distorted cell with that orbital filled, since r²SCAN would spread it out, and moves with the valence-band top from r²SCAN to HSE06. In our tests holes that spread this far over their neighbours came out 0.2 to 0.3 eV too deep in a cell of the usual size. It isn't known whether the defect can turn positive, since no starting structure put a second hole into the first one's distortion.", "At a charge of −1, it has 4 O at 2.10 to 2.14 Å and 3 S at 3.06 Å, where Y had 4 O at 2.27 Å and 3 S at 2.88 Å, and lies 0.3 Å off the site. At a charge of 0 the defect has the localised hole. It is shared by two S, which close from 3.79 to 3.65 Å and hold 39% and 18% of its orbital.", "The following capture's numbers are only for information, and aren't settled, since the carrier is loosely trapped, and in GaN such a one's emission came out 0.8 eV too low. At a charge of 0 the defect can capture an electron from the conduction-band bottom, which frees 3.63 eV. The atoms then move, by 1.7 amu^½ Å in mass-weighted distance, and give 0.48 eV to phonons, so the emission peaks at 3.15 eV. Of that relaxation, 0.23 eV is the correction for the cell's size, mostly for the ions' polarisation beyond it. The motion and its forces are only those within the cell. By the forces that set off that motion, the phonons' mean energy is 40 meV, and so the Huang–Rhys factor is 12. That makes the band 0.32 eV wide at half its height in the cold, and 0.40 eV at 300 K. The two states' parabolas cross 5.2 eV up, which is the classical barrier to capture without light. Any error in HSE06's gap passes into these energies.", "O₂ is taken as no richer than at 1000 K and 1 bar, and all else is at 0 K. With the Fermi level less than 1.36 eV below the conduction-band bottom its energy is below zero, so it would form until it had pushed the Fermi level back.", "Only the nearest neighbours are listed, so longer bonds may be left out. HSE06 often makes so wide a gap too narrow, by a few tenths of an eV or, in the widest, by over 2 eV, so levels may lie further from one edge or both than is given, and one just inside the true gap may be missed. The edges' error also passes into the formation energies of charged states, and of those with a shallow or localised carrier."]}, "run_times": {"this_property": ["Our DFT code, r²SCAN single point (5 atoms, 144 k-points): 5 s on 4 vCPUs (Intel Xeon).", "Our DFT code, HSE06 single point with band energies (5 atoms, 75 k-points, bands at 3 k-points): 10 s on 16 vCPUs (AMD EPYC).", "Our DFT code, r²SCAN single point with band energies (5 atoms, 288 k-points, bands at 4 k-points): 6 s on 4 vCPUs (AMD EPYC).", "Our DFT code, r²SCAN DFPT Γ-point phonons, permittivity and Born charges with their ground state (5 atoms, 144 k-points, further k-points of its own for the field's response): 19 s on 4 vCPUs (AMD EPYC).", "pydefect, finite-size charge corrections, 14 runs: 2 to 4 s each on 4 vCPUs (Intel Xeon), summing to 33 s.", "Its runs, timed or not, include those on the perfect crystal, and any on an element, but not those behind its hull of competing phases."]}}